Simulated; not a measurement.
{"formula": "VFeCoAl", "space_group": "F-43m", "property": "magnetic moments under pressure", "method": {"name": "r²SCAN, from cells of slightly less and more volume with the shape and atoms relaxed, at 0 K", "program": "dft", "known_error": "In our tests of r²SCAN on three strongly magnetic metals, the net moment's fall with pressure was within 12% of the measured one in two of them, but three times too small in YFe₂, and in 29 crystals whose d ln m/d ln V was 1 or more, another meta-GGA found no magnetic order in half, and typically differed by a factor of two in the rest."}, "notes": ["The remaining notes are on the crystal's structure and ground state.", "r²SCAN puts the magnetic metals Cr, Fe and Co too low in energy beside many of their compounds, so one that has been made can seem unstable, most of all where that element is among its competing phases.", "r²SCAN can give a metal moments that are too large, or that the real one lacks, and can choose the wrong order."], "caution": "The crystal's structure or ground state is in some doubt; see the notes after the results.", "structure": {"cell": {"a": 5.732}, "sites": [["V", "4a", 0, 0, 0], ["Fe", "4c", 0.25, 0.25, 0.25], ["Co", "4d", 0.75, 0.75, 0.75], ["Al", "4b", 0.5, 0.5, 0.5]], "relaxed_in": "r²SCAN", "starting_structure": "a calculated one from the Materials Project"}, "values": {"log_moment_slope_with_log_volume": 2.59, "hydrostatic_bulk_modulus_GPa": 180}, "ground_state": {"method": "r²SCAN", "program": "dft", "energy_above_hull_meV_per_atom": 11, "magnetic_order": "antiferromagnetic"}, "notes_on_the_results": {"notes": ["With 2% less and more volume (steps of 0.02 in ln V), and the shape and atoms relaxed, in the same magnetic order, the pressure changes by +3.79 and −3.42 GPa, which is a bulk modulus of 180 GPa.", "The integral of the spin density's size, which is 0.80 μB per atom, changes by −5.12% when squeezed and by +5.23% when stretched, so d ln m/d ln V is 2.59.", "The remaining notes are on the crystal's structure and ground state.", "In its magnetic order, a distortion strains the crystal by up to 2.2%, which is averaged out in the structure that is given."]}, "run_times": {"this_property": ["r²SCAN relaxation in a fixed cell, 5 runs (8 atoms, 864 k-points, spin-polarised, 1 step): 19 to 21 s each on 16 vCPUs (AMD EPYC), summing to 1.7 min."]}}